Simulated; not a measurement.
{"molecule": "Si(CH2SiMe3)(OMe)3", "what": "The cross section and rate for the ionisation of trimethoxy(trimethylsilylmethyl)silane by electrons, with its polarisability, in the gas", "formula": "C7H20O3Si2", "ligands": {"CH2SiMe3": "trimethylsilylmethyl", "OMe": "methoxo"}, "about": "Each species is calculated as one molecule in vacuum, in its lowest form found. Molecules are chosen to fill series, and some have never been made.", "series": ["The ions of Si(OMe)3X, in the gas", "The ions of Si(CH2SiMe3)X3, in the gas"], "method": {"structure": "The lowest form found of the neutral, a singlet, from starts that the learned potential OrbMol-v2 proposed. It was relaxed in ωB97X-D3(BJ), in PySCF.", "cross_section": "The binary-encounter-Bethe (BEB) model of Kim and Rudd (Phys. Rev. A 50, 3954), a formula with no fitted constant, on the binding and kinetic energies of Hartree–Fock orbitals from PySCF 2.15.1. Those are in def2-TZVP. The level with the largest share (89%) of the orbital that ωB97X-D3(BJ)'s ion lacks is moved to ωB97M-V's vertical ionisation energy, as is any that lies above that, and the others keep Hartree–Fock's energies, which are often too deep. The rates depend strongly on those levels, so they're rougher than the peak. It's the total over all the ions that a collision gives, but leaves out excitation followed by autoionisation. Orbitals of like energies are listed together. Atoms beyond Ne have that basis uncontracted, and SBKJC core potentials, after Huo and Kim (Chem. Phys. Lett. 319, 576). Ionisation from those cores is left out.", "on_G₀W₀'s_levels": "The same sum, on ωB97X-D3(BJ)'s orbitals in that basis, with their binding energies from PySCF's G₀W₀ (density-fitted, by analytic continuation), and with no level moved. Each estimates a band of the photoelectron spectrum, without spin–orbit coupling, though beyond about 20 eV a real band often breaks up into satellites. Levels that DFT puts deeper than 40 eV only keep DFT's energies, and are marked so. A level's make-up is Löwdin's, in the free atoms' orbitals.", "dipole_and_polarisability": "ωB97M-V without its VV10 term, in PySCF, with all electrons in x2c-TZVPPall and diffuse functions. The polarisability is the electronic part alone, from the dipole in small static fields."}, "checks_against_measurements": ["On 13 measured peak cross sections of main-group molecules (etchants, CO2 and halides of Si, Ga, Ge and Sn), BEB on Hartree–Fock's levels is off by a mean of 1.54 Å² (20.6%), and it misses the limits that were set beforehand (20% in values, 50% in their differences, and 85% of those with the right sign). Its mean signed error is -9.8%, and its largest is 3.71 Å². Its differences between related molecules are 38% off, and 10 of the 11 that are clearly not zero have the right sign. On those 13, BEB on G₀W₀'s levels is off by 22.7%, and misses the limits too. On 7 more (alcohols, oxides of nitrogen and C2H2), which are too few to judge, the two are off by 12.5% and 20.6%, or 16.1% and 19.5% with a rough value for SiMe4.", "The rates, and the cross sections away from the peak, aren't checked.", "On 240 measured photoelectron bands up to 20 eV, of 50 small closed-shell molecules with no metal (matched in order), G₀W₀ is off by a mean of 0.24 eV (1.6%) and at most 1.0 eV, which passes the limit of 3% that was set beforehand. On 58 measured first bands of closed shells, many with heavy atoms, G₀W₀ is off by a mean of 0.15 eV (1.3%) and at most 0.5 eV, which passes the limit of 3% that was set beforehand. Radicals' aren't checked.", "On 16 measured polarisabilities (of hydrides, halides, three metallocenes and OsO4), ωB97M-V is off by a mean of 0.31 Å³ (3.6%), which passes the limit of 6% that was set beforehand, as do its trends. It had no case like this one, so this counts as unchecked."], "vertical_ionisation_energy_eV": {"ωB97M-V": 9.81, "PBE0-D3(BJ)": 9.3, "r²SCAN-D4": 8.87, "B2GP-PLYP-D3(BJ)": 9.74}, "Hartree–Fock_orbitals_[binding_eV,kinetic_eV,electrons]": [[11.1, 34.9, 2, "moved to the ionisation energy"], [11.4, 29.7, 4], [12.1, 50.2, 4], [12.4, 48.6, 2], [12.8, 48.0, 4], [13.4, 41.6, 2], [13.9, 35.1, 2], [14.2, 26.8, 4], [14.6, 26.0, 4], [15.1, 24.1, 4], [15.3, 24.6, 2], [16.2, 41.3, 4], [16.7, 29.9, 2], [16.7, 36.1, 4], [17.3, 34.8, 4], [18.0, 40.8, 4], [19.5, 41.3, 2], [24.8, 33.2, 4], [24.9, 39.0, 4], [24.9, 41.0, 2], [25.5, 36.2, 2], [26.4, 27.4, 2], [36.3, 70.7, 4], [37.2, 65.2, 2], [305.5, 435.9, 14], [559.0, 794.4, 6]], "BEB_cross_section_Å²": {"10 eV": 0.0243, "12 eV": 0.407, "15 eV": 2.47, "20 eV": 8.6, "30 eV": 18.4, "50 eV": 26.9, "70 eV": 29.0, "100 eV": 28.6, "200 eV": 23.1, "500 eV": 13.7, "1000 eV": 8.32}, "its_peak": {"eV": 78, "Å²": 29.2}, "BEB_rate_coefficient_for_Maxwellian_electrons_m³_per_s": {"kT = 2 eV": {"value": 3.9e-16, "with_the_methods'_highest_and_lowest_ionisation_energies": [3.9e-16, 5e-16]}, "kT = 3 eV": {"value": 3.9e-15, "with_the_methods'_highest_and_lowest_ionisation_energies": [3.9e-15, 4.4e-15]}, "kT = 5 eV": {"value": 3e-14, "with_the_methods'_highest_and_lowest_ionisation_energies": [3e-14, 3.2e-14]}, "kT = 10 eV": {"value": 1.8e-13, "with_the_methods'_highest_and_lowest_ionisation_energies": [1.8e-13, 1.8e-13]}}, "on_G₀W₀'s_levels": {"G₀W₀_levels_[binding_eV,kinetic_eV,electrons,make-up]": [[10.2, 41.9, 2, "52% C 2p, 29% O 2p"], [10.6, 49.5, 2, "52% O 2p, 27% C 2p"], [10.7, 36.7, 2, "53% C 2p"], [10.8, 42.9, 2, "40% C 2p, 35% O 2p"], [10.8, 43.5, 2, "40% O 2p, 36% C 2p"], [11.1, 49.3, 2, "55% O 2p, 22% C 2p"], [11.6, 49.0, 4, "51% O 2p, 22% C 2p"], [12.2, 45.8, 2, "45% O 2p, 23% C 2p"], [12.9, 34.1, 2, "50% C 2p, 23% H 1s"], [13.4, 27.4, 4, "58% C 2p, 40% H 1s"], [13.8, 26.7, 4, "60% C 2p, 35% H 1s"], [14.2, 24.7, 4, "59% C 2p, 32% H 1s"], [14.4, 25.5, 2, "58% C 2p, 32% H 1s"], [15.0, 38.8, 4, "45% C 2p, 29% O 2p"], [15.3, 34.1, 2, "49% C 2p, 24% H 1s"], [15.5, 40.1, 2, "40% C 2p, 38% O 2p"], [15.6, 30.0, 4, "50% C 2p, 20% H 1s"], [15.9, 30.2, 2, "46% C 2p, 24% O 2p"], [16.5, 40.4, 4, "43% O 2p, 32% C 2p"], [17.8, 41.1, 2, "40% O 2p, 27% C 2p"], [21.8, 34.4, 4, "51% C 2s, 36% H 1s"], [21.8, 38.7, 2, "47% C 2s, 32% H 1s"], [22.3, 42.4, 4, "40% C 2s, 32% H 1s"], [22.7, 36.7, 2, "41% C 2s, 27% H 1s"], [23.0, 27.5, 2, "47% C 2s, 27% H 1s"], [30.8, 70.9, 4, "66% O 2s"], [31.6, 64.6, 2, "62% O 2s"], [279.5, 435.5, 14, "99% C 1s", "DFT's"], [522.6, 793.8, 6, "100% O 1s", "DFT's"]], "BEB_cross_section_Å²": {"12 eV": 0.81, "15 eV": 3.81, "20 eV": 11.2, "30 eV": 22.2, "50 eV": 31.2, "70 eV": 33.2, "100 eV": 32.4, "200 eV": 25.8, "500 eV": 15.2, "1000 eV": 9.2}, "its_peak": {"eV": 75, "Å²": 33.3}, "BEB_rate_coefficient_for_Maxwellian_electrons_m³_per_s": {"kT = 2 eV": 5.8e-16, "kT = 3 eV": 5.4e-15, "kT = 5 eV": 3.9e-14, "kT = 10 eV": 2.2e-13}, "agreement": "Its first level, at 10.16 eV, is 4% above ωB97M-V's vertical ionisation energy. Its peak is 14% above that on Hartree–Fock's levels, and its rate at kT = 3 eV is 41% above theirs."}, "in_ωB97M-V": {"dipole_moment_D": 1.12, "mean_polarisability_Å³": 21.7}, "atoms_in_ωB97X-D3(BJ)_Å": "Si 0.000 0.000 0.000; C 1.813 3.348 0.812; Si 1.718 1.817 1.887; C 0.211 1.921 2.989; C 3.265 1.711 2.942; C 1.633 0.284 0.800; H 1.973 4.245 1.432; H 0.878 3.489 0.249; H 2.645 3.288 0.091; H -0.702 2.057 2.390; H 0.297 2.770 3.686; H 0.085 1.000 3.579; H 3.238 0.825 3.597; H 3.369 2.601 3.584; H 4.169 1.640 2.316; H 1.869 -0.596 1.421; H 2.416 0.358 0.027; C -2.381 -0.792 0.908; O -1.005 -0.562 1.163; H -2.833 -1.233 1.809; H -2.523 -1.489 0.064; H -2.902 0.151 0.673; C -0.282 1.887 -1.889; O -0.670 1.355 -0.634; H -0.484 1.172 -2.702; H -0.856 2.808 -2.068; H 0.793 2.141 -1.904; C 0.637 -2.351 -1.099; O 0.090 -1.056 -1.262; H 1.697 -2.306 -0.793; H 0.575 -2.883 -2.060; H 0.081 -2.930 -0.340", "run_times": ["ωB97X-D3(BJ) relaxations of a neutral species, with its vibrations, and its single points in four functionals and with spin–orbit coupling, and its ions at that structure, its Hartree–Fock orbitals and its dipole in small fields, in PySCF (32 atoms): 2,173 s on 16 vCPUs (AMD EPYC).", "ωB97X-D3(BJ) single points of a neutral and its cation, with the neutral's Hartree–Fock orbitals and G0W0 levels, in PySCF (32 atoms): 557 s on 16 vCPUs (AMD EPYC)."]}